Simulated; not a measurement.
{"formula": "AgCuCdSiTe4", "space_group": "I-4", "property": "Bader charges", "method": {"name": "r²SCAN+rVV10, with Bader's analysis of the density", "program": "our DFT code", "known_error": "In our tests on over 100 crystals, our DFT code's and VASP's mean charges of an element differed by 0.01 e in the median, and by about 0.3 e at most, in perchlorates, where our DFT code's match a calculation with all the electrons."}, "notes": ["A Bader charge is not an oxidation state: in a salt it's usually smaller, and in an alloy it also counts how the atoms share the space.", "Our own script averages the atoms' charges, and gives any maximum of the density on a bond between two like atoms of a non-metal or metalloid to those atoms.", "The values leave out spin–orbit coupling.", "The remaining notes are on the crystal's structure and ground state.", "r²SCAN+rVV10 puts Cu's and Ag's filled d levels too high, so such a compound's gap is typically 0.6 to 1.1 eV too narrow, and can close.", "With spin–orbit coupling a gap in r²SCAN+rVV10 is usually too narrow, so it needn't be nearer the real one than the gap without."], "structure": {"cell": {"a": 6.231, "c": 12.028}, "sites": [["Ag", "2a", 0, 0, 0], ["Cu", "2b", 0, 0, 0.5], ["Cd", "2c", 0, 0.5, 0.25], ["Si", "2d", 0, 0.5, 0.75], ["Te", "8g", 0.2151, 0.2581, 0.6214]], "relaxed_in": "r²SCAN+rVV10", "starting_structure": "a calculated one from the Open Quantum Materials Database"}, "values": {"mean_charges_e": {"Ag": 0.11, "Cu": 0.21, "Cd": 0.6, "Si": 0.85, "Te": -0.44}, "mean_basin_volumes_Å3": {"Ag": 24.6, "Cu": 16.9, "Cd": 24.4, "Si": 17.1, "Te": 37.6}}, "ground_state": {"method": "r²SCAN+rVV10", "program": "our DFT code", "energy_above_hull_meV_per_atom": 9, "magnetic_order": "none"}, "run_times": {"this_property": ["Our DFT code, r²SCAN+rVV10 single point with Bader charges (8 atoms, 200 k-points): 22 s on 4 vCPUs (AMD EPYC)."]}}